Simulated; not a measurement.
{"formula": "CrPt9Al2", "space_group": "P4/mmm", "property": "orbital make-up of the electronic states", "method": {"name": "r²SCAN, with Löwdin's projections of the states", "program": "our DFT code", "known_error": "In our tests on 61 crystals, our DFT code and VASP agreed within 0.05 eV on a centre and 1 point on a share nine times in ten, but another choice of orbitals often changes a share by 10 to 60% of itself, and typically moves a centre by 0.1 eV, or by 0.3 for an early metal's d and 0.7 for a metal's p."}, "notes": ["Our DFT code projects the states on free atoms' orbitals, made orthogonal by Löwdin's method, and our own script averages over energy, so counts and shares are approximate.", "A shell's centre is the mean energy of the middle 80% of its filled states, over all its element's atoms, and its marks are the means around their 10% and 90% points. Its count includes its share of the bonds, so a formally empty shell has one too.", "Energies are from the Fermi level, and states are counted down to −12 eV, or −17 for Cr 3d and Al 3p. A shell may have gaps between its marks, so its centre is a mean and needn't be a level. Weight in a distant band can pull a mark far out, and the centre too.", "Densities of states are of both spins, and are converged to about 5%, except beside narrow peaks and in dips. Those at the Fermi level are averaged over about 0.1 eV, so beside a steep edge they take in its tail.", "The rest of the states lies in shells that aren't named, such as most elements' outer s, or in no orbital, as between the atoms. Most metals' empty p shells aren't projected on, so their neighbours' counts and shares take in part of that weight.", "These states are calculated without spin–orbit coupling, which would split Pt 5d.", "The remaining notes are on the crystal's structure and ground state.", "r²SCAN puts the magnetic metals Cr, Fe and Co too low in energy beside many of their compounds, so one that has been made can seem unstable, most of all where that element is among its competing phases.", "A non-collinear magnetic order, of which none was calculated, may be lower.", "r²SCAN can give a metal moments that are too large, or that the real one lacks, and can choose the wrong order."], "values": {"filled_shells": {"Cr 3d": {"electrons_per_atom": 4.9, "centre_eV": -1.98, "lower_mark_eV": -5.2, "upper_mark_eV": -0.2}, "Pt 5d": {"electrons_per_atom": 8.9, "centre_eV": -3.67, "lower_mark_eV": -6.2, "upper_mark_eV": -1.1}, "Al 3p": {"electrons_per_atom": 2.1, "centre_eV": -5.12, "lower_mark_eV": -8.1, "upper_mark_eV": -1.6}}, "states_at_the_fermi_level_per_eV_per_atom": 0.93, "mean_states_per_eV_per_atom_in_ranges_from_the_fermi_level": {"−1.5 to 0 eV": 0.84, "−0.3 to 0 eV": 0.93, "0 to 0.3 eV": 0.73, "0 to 1.5 eV": 0.34}, "shares_at_the_fermi_level_percent": {"Pt 5d": 72, "Cr 3d": 19, "Al 3p": 2, "the rest": 7}, "states_at_the_fermi_level_per_eV_per_atom_of_its_element": {"Cr 3d": 2.11, "Pt 5d": 0.89, "Al 3p": 0.11}}, "structure": {"cell": {"a": 3.894, "c": 11.678}, "sites": [["Cr", "1a", 0, 0, 0], ["Pt", "1c", 0.5, 0.5, 0], ["Pt", "2e", 0, 0.5, 0.5], ["Pt", "2h", 0.5, 0.5, 0.3342], ["Pt", "4i", 0, 0.5, 0.1681], ["Al", "2g", 0, 0, 0.3339]], "relaxed_in": "r²SCAN", "starting_structure": "a calculated one from the Alexandria database"}, "ground_state": {"method": "r²SCAN", "program": "our DFT code", "energy_above_hull_meV_per_atom": 17, "magnetic_order": "antiferromagnetic"}, "notes_on_the_results": {"notes": ["Within 1.5 eV of the Fermi level the density of states, per eV and atom and averaged over about 0.1 eV, is highest (1.04) at −1.30 eV. Within 1.5 eV of the Fermi level it is lowest (0.12) at +1.00 eV."]}, "run_times": {"this_property": ["Our DFT code, r²SCAN single point with density of states (24 atoms, 243 k-points, 867-point k-mesh for the density of states, spin-polarised): 68 s on 16 vCPUs (AMD EPYC)."]}}